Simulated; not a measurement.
{"formula": "K2Sn3Br8", "space_group": "C2/m", "property": "refractive index and optical absorption", "method": {"name": "r²SCAN+rVV10 by independent particles, moved to HSE06's gap, without excitons, local fields, phonons or spin–orbit coupling", "program": "dft", "known_error": "In our tests on 54 crystals with direct gaps over 1.2 eV, it missed the refractive index measured below the gap by 3% on average, while Abbe numbers were about a quarter too high, and absorption near the edge was often only half the measured."}, "notes": ["The onsets share the error of HSE06's gap. In our tests on 31 oxides and halides of Zn, Cd, Ga, In, Ge, Sn or Sb, HSE06's gap was nearly always narrower than the measured one, by 0.55 eV on average.", "Coordinates of k are in the reciprocal axes of the conventional cell.", "The remaining notes are on the crystal's structure and ground state.", "The gap of a halide in r²SCAN+rVV10 is typically 25 to 35% too narrow, by our tests."], "caution": "Some of these results are doubtful; see the notes after them.", "structure": {"cell": {"a": 15.934, "b": 8.491, "c": 7.492, "beta": 107.89}, "sites": [["K", "4i", 0.2613, 0, 0.8291], ["Sn", "2a", 0, 0, 0], ["Sn", "4h", 0, 0.255, 0.5], ["Br", "4i", 0.1209, 0, 0.3956], ["Br", "4i", 0.3884, 0, 0.5612], ["Br", "8j", 0.1121, 0.242, 0.8978]], "relaxed_in": "r²SCAN+rVV10", "starting_structure": "a calculated one from the Open Quantum Materials Database"}, "values": {"refractive_index_at_long_wavelengths": 2.03, "electronic_permittivity": 4.1, "refractive_index_at_589_nm": 2.13, "refractive_index_at_589_nm_by_polarisation": {"along a": 2.12, "along b": 2.13, "perpendicular to the ab plane": 2.14}, "birefringence_at_long_wavelengths": 0.015, "birefringence_at_589_nm": 0.019, "abbe_number": 13, "onset_of_direct_absorption_at_1_per_μm_eV": 3.5, "onset_above_band_gap_eV": 0.28, "onset_of_direct_absorption_at_10_per_μm_eV": 3.79, "direct_absorption_at_589_nm_per_μm": 0, "efficiency_of_an_ideal_solar_cell_0.5_μm_thick_by_direct_absorption_percent": 1.3}, "ground_state": {"method": "r²SCAN+rVV10", "program": "dft", "energy_above_hull_meV_per_atom": 57, "magnetic_order": "none"}, "notes_on_the_results": {"notes": ["Every transition is moved up by 0.48 eV, which makes the least direct gap 3.36 eV, as in HSE06. The band gap in HSE06 is 3.22 eV, and without phonons nothing is absorbed between the two.", "The transition across r²SCAN+rVV10's least direct gap, at the zone-boundary point k = (1, 0, 0), is weak: its Kane energy 2|p|²/m is 0.53 eV, as a mean over polarisations. The first transition at that point whose mean Kane energy is 1 eV or more lies 1.33 eV higher.", "Some polarisation reaches 1 per μm at 3.39 eV, and at 3.75 eV all of them do, a spread of 0.36 eV. The first polarisation lies nearly perpendicular to the bc plane and the last along b, 90° apart.", "Up to 10 eV, the mean ε₂, smoothed by 0.1 eV, has peaks of 6.7 at 5.4 eV and 6.0 at 6.5 eV.", "Spin–orbit coupling, which is left out, narrows the least direct gap by 0.06 eV, and may move the onsets by as much."]}, "run_times": {"this_property": ["HSE06 single point with band energies (13 atoms, 24 k-points, bands at 7 k-points): 26 s on 16 vCPUs (Intel Xeon).", "r²SCAN+rVV10 single point with independent-particle optics (13 atoms, 48 k-points, 24-point k-mesh for the optics, 140 bands, k·p interpolation between the k-points): 2.2 min on 4 vCPUs (Intel Xeon).", "r²SCAN+rVV10 single point with independent-particle optics (13 atoms, 48 k-points, 1 k-point for the optics, 33 empty bands): 54 s on 4 vCPUs (Intel Xeon).", "Together these used 20 vCPU-minutes."]}}